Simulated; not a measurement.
{"formula": "CaLa3As4", "space_group": "Pm-3m", "property": "Bader charges", "method": {"name": "r²SCAN+rVV10, with Bader's analysis of the density", "program": "our DFT code", "known_error": "In our tests on over 100 crystals, our DFT code's and VASP's mean charges of an element differed by 0.01 e in the median, and by about 0.3 e at most, in perchlorates, where our DFT code's match a calculation with all the electrons."}, "notes": ["A Bader charge is not an oxidation state: in a salt it's usually smaller, and in an alloy it also counts how the atoms share the space.", "Our own script averages the atoms' charges, and gives any maximum of the density on a bond between two like atoms of a non-metal or metalloid to those atoms.", "Electrons between the atoms, as in an electride, count as an atom's unless the density has a maximum there."], "values": {"mean_charges_e": {"Ca": 1.44, "La": 1.67, "As": -1.61}, "mean_basin_volumes_Å3": {"Ca": 14.6, "La": 22.9, "As": 36.9}}, "structure": {"cell": {"a": 6.135}, "sites": [["Ca", "1a", 0, 0, 0], ["La", "3c", 0, 0.5, 0.5], ["As", "1b", 0.5, 0.5, 0.5], ["As", "3d", 0.5, 0, 0]], "relaxed_in": "r²SCAN+rVV10", "starting_structure": "a calculated one from the Alexandria database"}, "ground_state": {"method": "r²SCAN+rVV10", "program": "our DFT code", "energy_above_hull_meV_per_atom": 88, "magnetic_order": "none"}, "run_times": {"this_property": ["Our DFT code, r²SCAN+rVV10 single point with Bader charges (8 atoms, 500 k-points): 20 s on 4 vCPUs (AMD EPYC)."]}}